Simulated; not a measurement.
{"formula": "BiMnSe2Cl", "space_group": "C2/m", "property": "relaxed structure and formation energy", "method": {"name": "r²SCAN+rVV10", "program": "dft"}, "notes": ["A learned potential took the relaxation's first steps, and DFT finished it. No distortion of lower symmetry was looked for, except any that an order of spins or orbitals brings, so the crystal may be unstable against one.", "The values with spin–orbit coupling rest on a further run, with no atom moved and the spins started along c. All the others leave it out. In our tests on four compounds of Pb, formation energies lay 0.12 eV per atom below measured enthalpies on average without the coupling, and 0.03 below with it.", "The hull is built from a list of measured and predicted phases of these elements, in the same method. Most of those were relaxed by a learned potential and then loosely by DFT, which in a few left the potential's cell as it was.", "In our tests the cohesive energies of 22 transition metals missed by 0.4 eV per atom on average, and a compound carries its elements' errors in proportion.", "Without spin–orbit coupling, which lowers free atoms of Tl, Pb, Bi and Po, the cohesive energy is too high.", "A label such as Mn1 counts that element's sites, in the structure's order.", "Our list of phases has no other structure of this formula, so none was compared.", "Its gap is called direct or indirect in the zone of the magnetic cell, which is twice as large as the crystal's primitive cell and folds its bands.", "Without spin–orbit coupling, the gap in r²SCAN+rVV10 of a compound of Pb, Bi or Po can be far wider than the real one, as it is in PbTe and Bi₂Te₃.", "With spin–orbit coupling a gap in r²SCAN+rVV10 is usually too narrow, so it needn't be nearer the real one than the gap without.", "r²SCAN+rVV10 can choose the wrong magnetic order, or give one to a crystal that really has none."], "caution": "Some of these results are doubtful; see the notes after them.", "values": {"formation_energy_eV_per_atom": -0.891, "energy_above_hull_meV_per_atom": 15, "cohesive_energy_eV_per_atom": 3.44, "band_gap_eV": 1.31, "gap_is_direct": false, "least_direct_gap_eV": 1.41, "density_g_per_cm3": 6.14, "volume_Å3_per_atom": 24.75, "magnetic_order": "antiferromagnetic", "kind_of_order_is_decided_in_this_method": true, "net_moment_μB_per_formula_unit": 0.0, "formation_energy_with_spin_orbit_eV_per_atom": -0.841, "band_gap_with_spin_orbit_eV": 0.82, "dimensions_of_bonding": 3, "is_polar": false, "nearest_neighbours_Å": {"Mn–Cl": 2.61, "Mn–Se": 2.61, "Bi–Se": 2.73}, "neighbours": {"Bi": "5 Se (1 at 2.73, 2 at 2.80 and 2 at 3.09 Å)", "Mn1": "4 Cl at 2.61 Å and 2 Se at 2.63 Å [MnCl₄Se₂ octahedron, angles 81 to 99°]", "Mn2": "6 Se (2 at 2.61 and 4 at 2.70 Å) [MnSe₆ octahedron, angles 86 to 94°]", "Se1": "2 Mn at 2.61 and 2.63 Å and 2 Bi at 2.80 Å", "Se2": "2 Mn at 2.70 Å and 3 Bi (1 at 2.73 and 2 at 3.09 Å)", "Cl": "2 Mn at 2.61 Å (99° apart)"}, "shortest_distances_of_other_pairs_Å": {"Bi–Bi": 3.97, "Mn–Mn": 3.97, "Bi–Mn": 3.97}, "lowest_mixture_of_other_formulas": [{"formula": "Bi2Se3", "space_group": "R-3m", "share_of_atoms": 0.5, "formation_energy_eV_per_atom": -0.439, "structure_is_from": "the Materials Project"}, {"formula": "MnCl2", "space_group": "R-3m", "share_of_atoms": 0.3, "formation_energy_eV_per_atom": -1.669, "structure_is_from": "the Materials Project"}, {"formula": "MnSe", "space_group": "P6_3/mmc", "share_of_atoms": 0.2, "formation_energy_eV_per_atom": -0.93, "structure_is_from": "the Materials Project"}], "energy_above_that_mixture_meV_per_atom": 15}, "structure": {"cell": {"a": 12.859, "b": 3.967, "c": 9.713, "beta": 92.49}, "sites": [["Bi", "4i", 0.2756, 0, 0.2943], ["Mn", "2a", 0, 0, 0], ["Mn", "2c", 0, 0, 0.5], ["Se", "4i", 0.0762, 0, 0.7532], ["Se", "4i", 0.365, 0, 0.5549], ["Cl", "4i", 0.3762, 0, 0.9312]], "relaxed_in": "r²SCAN+rVV10", "before_relaxation": {"source": "a calculated one, made by putting other elements into a structure from the Materials Project or the Crystallography Open Database and relaxing it with the learned potential PET-OMat", "space_group": "C2/m", "cell": {"a": 13.235, "b": 3.98, "c": 9.903, "beta": 91.21}, "sites": [["Bi", "4i", 0.28, 0, 0.2978], ["Mn", "2a", 0, 0, 0], ["Mn", "2c", 0, 0, 0.5], ["Se", "4i", 0.0731, 0, 0.7493], ["Se", "4i", 0.3655, 0, 0.5538], ["Cl", "4i", 0.381, 0, 0.9354]]}}, "notes_on_the_results": {"notes": ["Through its 5 Se, Bi shares edges with 4 Bi and 3 Mn, and corners with 4 Mn. Through its 2 Se and 4 Cl, Mn1 shares edges with 2 Mn, and corners with 4 Bi and 2 Mn (Mn–Se–Mn 136°). Through its 6 Se, Mn2 shares edges with 6 Bi and 2 Mn, and corners with 4 Bi and 2 Mn (Mn–Se–Mn 136°).", "The formation energy is relative to rhombohedral Bi, antiferromagnetic δ-Mn (lower in r²SCAN+rVV10 than its usual form), trigonal Se and Cl₂ molecules.", "Its band edges weren't searched for again with spin–orbit coupling, so its gap with that may be too wide."], "on_the_method": {"known_error": "On compounds with a large volume per atom in our tests, it missed measured formation enthalpies by 0.06 eV per atom and volumes by 1.7% on average. Its competing phases and elements may have used any of our builds. Put on one zero, their energies agreed within 0.13 meV per atom in nine of ten, but about one magnetic run in fifty ended in another state."}}, "run_times": {"relaxation_and_ground_state": ["r²SCAN+rVV10 single point, 11 runs (spin-polarised): from 10 s (10 atoms, 24 k-points, light settings) to 37 s (20 atoms, 15 k-points, light settings) on 4 vCPUs (Intel Xeon), summing to 3.9 min.", "r²SCAN+rVV10 single point, 9 runs (spin-polarised): from 7 s (20 atoms, 12 k-points, light settings) to 45 s (20 atoms, 96 k-points) on 16 vCPUs, summing to 2.8 min.", "r²SCAN+rVV10 relaxation, 2 runs (spin-polarised): 24 s (20 atoms, 24 k-points, 6 steps) and 26 s (10 atoms, 40 k-points, 7 steps) on 16 vCPUs (Intel Xeon).", "r²SCAN+rVV10 single point (10 atoms, 160 k-points, spin-polarised): 1.8 min on 16 vCPUs (Intel Xeon).", "r²SCAN+rVV10 single point with band energies, 3 runs (20 atoms, spin-polarised): from 15 s (12 k-points, bands at 12 k-points) to 2.8 min (96 k-points, bands at 106 k-points) on 16 vCPUs (Intel Xeon), summing to 3.8 min.", "r²SCAN+rVV10+SOC single point with band energies (20 atoms, 12 k-points, bands at 12 k-points): 55 s on 16 vCPUs (Intel Xeon).", "Together these used 2.9 vCPU-hours."]}}